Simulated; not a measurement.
{"title": "First ligand exchange, on α-cristobalite SiO₂(101) with 4.9 NH₂ per nm²: SiMe₃(NMe₂) binds at N–H and loses NMe₂ as HNMe₂", "sort": "first ligand exchange", "process": "Steps of this sort occur in an inhibitor's adsorption for area-selective deposition. These molecules and this surface are one of many combinations that were calculated for comparison, and need not be a working process.", "equation": "N–H* + SiMe₃(NMe₂) → N–SiMe₃* + HNMe₂", "notation": "A star marks what is bound to the surface. Me is methyl and NMe₂ is dimethylamido.", "surface": "α-cristobalite SiO₂(101) with 4.9 NH₂ per nm²", "molecules": ["SiMe₃(NMe₂), (dimethylamino)trimethylsilane (DMATMS)", "HNMe₂, dimethylamine"], "series": [{"series": "on several surfaces: SiMe₃(NMe₂) binds at X–H and loses NMe₂ as HNMe₂", "what_changes": "the surface", "here": "α-cristobalite SiO₂(101) with 4.9 NH₂ per nm²"}, {"series": "on α-cristobalite SiO₂(101) with 4.9 NH₂ per nm²: a precursor of Si binds at N–H and loses NMe₂ as HNMe₂", "what_changes": "the rest of the precursor", "here": "SiMe₃(NMe₂)"}], "method": {"slab": "The slab was cut from the bulk crystal, with two sheets of tetrahedra. Its lowest layers are held at the bulk's places, and their cut bonds are capped with H. Its top was annealed with the learned potential PET-MAD-S 1.6, and r²SCAN+rVV10 then chose among several forms. The cell has r²SCAN+rVV10's own lattice constants. Its top sheet keeps the crystal's tilts. In r²SCAN+rVV10 another pattern of tilts is lower, by 9 meV for each NH₂. For this record DFT relaxed all but the 40 held atoms of the slab's 120 (Si₃₂N₈H₂₄O₅₆), in a periodic cell of 12.86 by 12.86 Å at 99° (1.63 nm²) that is 27.5 Å high.", "dft": "Plane-wave PAW DFT in our DFT code, with a cutoff of 540 eV (around which the plane waves fade out), the Γ point alone, Gaussian smearing of 0.01 eV and a dipole correction. Each gas is one molecule in a box, at the same cutoff. Structures were converged on r²SCAN+rVV10's own forces, to 0.03 eV/Å unless a doubt says otherwise, by our optimiser, in which a learned potential only chooses the next point. Each energy is then a single point with a search for lower electronic states, magnetic ones included. The values in HSE06-D3(BJ), rev-vdW-DF2, RPBE and ωB97M-V are such single points on r²SCAN+rVV10's structures, and not those methods' own minima or saddles. RPBE has no dispersion term, so can put a state that dispersion binds, as it does a large adsorbed molecule, far too high.", "search": "Paths were searched with the potential PET-MAD (PET-MAD-S 1.6, learned from r²SCAN without spin), with D3(BJ) added. From 4 choices of reacting atoms it relaxed 224 poses with the bonds half made, tried to climb from 32 of them to saddles, and drove the bonds from 20 other starts, and found 46 paths, repeats included. The choices were of these sorts: at an NH₂ bonded to one Si, with that group's own hydrogen; at an NH₂ bonded to one Si, whose proton is passed on by an NH₂ bonded to one Si. A second learned potential made 155 further searches for saddles and relaxed 200 poses of the adsorbed gas. 8 of the lowest paths were then tried in DFT. The record gives one that runs downhill from the gas if there is one, and otherwise the lowest, preferring those without side reactions. Each saddle has a negative curvature in DFT, and was followed down on both sides. A lower path, or another reaction altogether, may exist. Any barrier between the gas and the path's start wasn't searched for in DFT.", "clusters": "A value “on a cluster” is the slab's in ωB97M-V, plus the named method's less ωB97M-V's on C5H20N2Si2, which is cut from each structure around the reacting atoms, with H on its 3 cut bonds. A gas is its own cluster. Those runs are our DFT code's, all-electron and scalar-relativistic, with the functionals in x2c-TZVPPall with added diffuse functions, and with no counterpoise correction. CCSD(T) is on restricted Hartree–Fock orbitals, with a frozen core and frozen natural orbitals, in x2c-TZVPPall, and MP2 adds the step to x2c-QZVPPall with diffuse functions, without extrapolating. Whatever the cluster leaves out, such as most of a molecule's binding by dispersion, stays the hybrid's. As a test of the cut, the change from r²SCAN+rVV10 to ωB97M-V in the barrier differs by 0.03 eV between cluster and slab, or 2% of that value.", "zero_point_terms": "They are harmonic, from the vibrations of 11 atoms at and around the reacting bonds, with all the others held. Each is for r²SCAN+rVV10's own states, and needn't suit a method whose value is between others. None is given for a value whose free molecule isn't wholly among those atoms.", "warnings": "The optimiser's points go through the program's interface for dynamics, which can warn of a trajectory's energy whenever the search jumps to an unrelated structure. A real change of electronic state at a given structure shows against its single point, and is then listed as a doubt."}, "known_errors": ["This sort of step missed our check against measurements. Against 4 measured apparent activation energies, of silanes with silica's OH and of water with Al–CH₃, with zero-point terms added, r²SCAN+rVV10 was off by 0.27 eV on average (31% of their mean size), and too low in 2. On the same structures the error was 0.26 eV (30%) in HSE06-D3(BJ), 0.28 eV (33%) in rev-vdW-DF2, 0.48 eV (56%) in RPBE. Of 5 differences over 0.3 eV between those cases, r²SCAN+rVV10 had the right sign in 3, and was off by 0.45 eV (55%) on average. One reference was measured in supercritical CO₂, and one is our slope through two measured rates. No barrier of a metal precursor, or on a nitride, was checked. As a rough test of energies, one molecule's ligand exchanges in r²SCAN+rVV10 released this share of a whole cycle's measured heat, which includes the film's condensation: 72% for Al₂O₃.", "In 97 random steps of this kind, searched with one potential, a second search with twice the tries found a path more than 0.1 eV lower, or one with no barrier, in 16, where barriers averaged 0.9 eV. Three slower ones hadn't ended, and neither search can find a mechanism that wasn't among its routes.", "On our structures, mostly of non-metals, VASP's single points repeated 133 of r²SCAN+rVV10's barriers to 0.008 eV on average (1% of their mean size), and 159 reaction energies to 0.012 eV (1%). A finer k-mesh moved such values by under 0.01 eV on average (under 1%), and by 0.17 eV at most.", "Energies are electronic ones, extrapolated to no smearing, with no zero-point, thermal or entropy terms and no spin–orbit coupling. They hold for this slab and coverage, and the slab's size wasn't varied for this case."], "reacting_bonds": {"site_and_mechanism": "at an NH₂ bonded to one Si, with that group's own hydrogen", "bonds_to_form": ["H120–N135", "Si121–N112"], "bonds_to_break": ["N112–H120"], "bonds_free_to_break_or_stay": ["Si121–N135"]}, "outcome": "One saddle was found on the path.", "values": [{"quantity": "barrier", "definition": "The energy of the saddle less that of the path's start.", "eV": {"r²SCAN+rVV10": 1.3, "CCSD(T) on a cluster": 1.34, "HSE06-D3(BJ)": 1.33, "rev-vdW-DF2": 1.25, "RPBE": 1.5, "ωB97M-V": 1.35}, "agreement": "The slab's 4 methods with dispersion span 0.10 eV, or 8% of r²SCAN+rVV10's value.", "zero_point_term_to_add_eV": {"r²SCAN+rVV10": -0.05}}, {"quantity": "saddle's energy from the gas", "definition": "The energy of the saddle less that of the reactants apart. It's negative where the saddle lies below the gas's level.", "eV": {"r²SCAN+rVV10": 0.66, "CCSD(T) on a cluster": 0.69, "HSE06-D3(BJ)": 0.64, "rev-vdW-DF2": 0.67, "RPBE": 1.75, "ωB97M-V": 0.69}, "agreement": "The slab's 4 methods with dispersion agree on the sign, and span 0.05 eV, or 8% of r²SCAN+rVV10's value. RPBE, without dispersion, has the same sign as r²SCAN+rVV10."}, {"quantity": "reverse barrier", "definition": "The energy of the saddle less that of the path's end.", "eV": {"r²SCAN+rVV10": 1.5, "CCSD(T) on a cluster": 1.59, "HSE06-D3(BJ)": 1.59, "rev-vdW-DF2": 1.41, "RPBE": 1.61, "ωB97M-V": 1.58}, "agreement": "The slab's 4 methods with dispersion span 0.18 eV, or 12% of r²SCAN+rVV10's value.", "zero_point_term_to_add_eV": {"r²SCAN+rVV10": -0.09}}, {"quantity": "largest rise", "definition": "Each method's own largest rise from one state to a later one, between the reactants and the products, among the states that it calculated. In r²SCAN+rVV10 it's from the path's start to the saddle.", "eV": {"r²SCAN+rVV10": 1.3, "CCSD(T) on a cluster": 1.34, "HSE06-D3(BJ)": 1.33, "rev-vdW-DF2": 1.25, "RPBE": 1.75, "ωB97M-V": 1.35}, "agreement": "The slab's 4 methods with dispersion span 0.10 eV, or 8% of r²SCAN+rVV10's value.", "zero_point_term_to_add_eV": {"r²SCAN+rVV10": -0.05}}, {"quantity": "adsorption energy", "definition": "The energy of the path's start less that of the reactants apart. It's negative where the gas binds, before it reacts. Only places near the reacting sites were searched.", "eV": {"r²SCAN+rVV10": -0.64, "CCSD(T) on a cluster": -0.66, "HSE06-D3(BJ)": -0.69, "rev-vdW-DF2": -0.58, "RPBE": 0.25, "ωB97M-V": -0.66}, "agreement": "The slab's 4 methods with dispersion agree on the sign, and span 0.11 eV, or 17% of r²SCAN+rVV10's value. RPBE, without dispersion, has the opposite sign to r²SCAN+rVV10."}, {"quantity": "reaction energy", "definition": "The energy of the products apart less that of the reactants apart. It's negative where the step releases energy. The surface after was relaxed from this path's end, and may not be in its lowest form.", "eV": {"r²SCAN+rVV10": -0.42, "CCSD(T) on a cluster": -0.46, "HSE06-D3(BJ)": -0.53, "rev-vdW-DF2": -0.39, "RPBE": -0.11, "ωB97M-V": -0.45}, "agreement": "The slab's 4 methods with dispersion agree on the sign, and span 0.14 eV, or 33% of r²SCAN+rVV10's value. RPBE, without dispersion, has the same sign as r²SCAN+rVV10."}, {"quantity": "reaction energy before anything leaves", "definition": "The energy of the path's end less that of the reactants apart.", "eV": {"r²SCAN+rVV10": -0.84, "CCSD(T) on a cluster": -0.9, "HSE06-D3(BJ)": -0.95, "rev-vdW-DF2": -0.74, "RPBE": 0.14, "ωB97M-V": -0.88}, "agreement": "The slab's 4 methods with dispersion agree on the sign, and span 0.21 eV, or 25% of r²SCAN+rVV10's value. RPBE, without dispersion, has the opposite sign to r²SCAN+rVV10."}, {"quantity": "desorption energy of what leaves", "definition": "The energy of the products apart less that of the path's end. It includes the surface's relaxation afterwards, and no barrier to it was searched for.", "eV": {"r²SCAN+rVV10": 0.42, "CCSD(T) on a cluster": 0.44, "HSE06-D3(BJ)": 0.42, "rev-vdW-DF2": 0.35, "RPBE": -0.25, "ωB97M-V": 0.43}, "agreement": "The slab's 4 methods with dispersion agree on the sign, and span 0.08 eV, or 19% of r²SCAN+rVV10's value. RPBE, without dispersion, has the opposite sign to r²SCAN+rVV10."}], "notes": ["A separate search over sites and conformers found no product of this equation alone that lies more than 0.05 eV below this path's.", "No rate is given, since the barrier or the vibrations that were calculated don't support one."], "states": {"about": "All of these are r²SCAN+rVV10's, unless a key names another method. An atom's number is its place in the cell, and a bonded neighbour is any atom within about 1.3 times the sum of the covalent radii, which at a saddle can be a mere contact. Energies count from the surface before the step, with any arriving gas far away. An imaginary wavenumber is from DFT's curvature along a direction that the optimiser's model gave, so its size is a lower limit. Stiff vibrations are the harmonic ones above 1300 cm⁻¹, of the atoms around the reacting bonds alone. A slab's gap and edges are those of the whole thin slab at its k-points, surface states and underside included, so they aren't the material's own. Where a molecule has no bound empty level, its LUMO is a state of its box. The dipole is the whole cell's, and is positive where its positive end is on top.", "in_order": [{"state": "the surface before the step", "is": "a minimum", "lengths_Å": {"N112–H120": 1.01}, "stiff_vibrations_per_cm": [1569, 3488, 3639], "bonded_neighbours_Å": {"N112": "H120 1.01, H116 1.01, Si84 1.71", "H120": "N112 1.01"}, "bader_charges_e": {"N112": -1.59, "H120": 0.39}, "gap_eV": {"r²SCAN+rVV10": 5.43, "HSE06-D3(BJ)": 6.09}, "band_edges_from_the_vacuum_eV": {"r²SCAN+rVV10": {"highest_filled": -5.94, "lowest_empty": -0.5}, "HSE06-D3(BJ)": {"highest_filled": -6.7, "lowest_empty": -0.61}}, "dipole_e_Å": 1.29}, {"state": "the arriving gas", "is": "a molecule of SiC₅H₁₅N", "lengths_Å": {"Si121–N135": 1.73}, "bonded_neighbours_Å": {"Si121": "N135 1.73, C126 1.87, C122 1.87, C130 1.88", "N135": "C136 1.45, C134 1.45, Si121 1.73"}, "bader_charges_e": {"Si121": 3.02, "N135": -1.51}, "homo_lumo_gap_eV": {"r²SCAN+rVV10": 4.76, "HSE06-D3(BJ)": 5.13}}, {"state": "the path's start", "is": "a minimum", "energy_eV": -0.64, "lengths_Å": {"H120–N135": 2.06, "Si121–N112": 3.91, "N112–H120": 1.02, "Si121–N135": 1.74}, "stiff_vibrations_per_cm": [1574, 3367, 3542], "bonded_neighbours_Å": {"N112": "H116 1.01, H120 1.02, Si84 1.70", "H120": "N112 1.02", "Si121": "N135 1.74, C122 1.87, C126 1.87, C130 1.88", "N135": "C136 1.45, C134 1.45, Si121 1.74"}, "bader_charges_e": {"N112": -1.65, "H120": 0.43, "Si121": 3.01, "N135": -1.52, "sum over the atoms from the gas": 0.03}, "gap_eV": {"r²SCAN+rVV10": 4.45, "HSE06-D3(BJ)": 4.96}, "dipole_e_Å": 1.3}, {"state": "the saddle", "is": "a saddle", "energy_eV": 0.66, "lengths_Å": {"H120–N135": 1.1, "Si121–N112": 2.44, "N112–H120": 1.58, "Si121–N135": 1.89}, "angles_deg": {"N112–H120–N135": 137, "Si121–N135–H120": 90, "H120–N112–Si121": 62, "N135–Si121–N112": 69}, "imaginary_wavenumber_per_cm": 169, "stiff_vibrations_per_cm": [1597, 2311, 3487], "bonded_neighbours_Å": {"N112": "H116 1.02, Si84 1.67", "H120": "N135 1.10", "Si121": "C122 1.87, C126 1.87, C130 1.91, N135 1.89", "N135": "H120 1.10, C136 1.47, C134 1.48, Si121 1.89"}, "bader_charges_e": {"N112": -1.82, "H120": 0.51, "Si121": 2.95, "N135": -1.38}, "gap_eV": {"r²SCAN+rVV10": 4.13, "HSE06-D3(BJ)": 4.62}, "dipole_e_Å": 1.32}, {"state": "the path's end", "is": "a minimum", "energy_eV": -0.84, "lengths_Å": {"H120–N135": 1.02, "Si121–N112": 1.74, "N112–H120": 5.56, "Si121–N135": 5.59}, "stiff_vibrations_per_cm": [1508, 3424, 3482], "bonded_neighbours_Å": {"N112": "H116 1.02, Si84 1.70, Si121 1.74", "H120": "N135 1.02", "Si121": "N112 1.74, C130 1.86, C126 1.87, C122 1.88", "N135": "H120 1.02, C134 1.45, C136 1.45"}, "bader_charges_e": {"N112": -2.02, "H120": 0.37, "Si121": 3.02, "N135": -1.04}, "gap_eV": {"r²SCAN+rVV10": 4.08, "HSE06-D3(BJ)": 4.77}, "dipole_e_Å": 0.8}, {"state": "the surface after the step", "is": "a minimum", "lengths_Å": {"Si121–N112": 1.74}, "stiff_vibrations_per_cm": [3425], "bonded_neighbours_Å": {"N112": "H116 1.02, Si84 1.70, Si121 1.74", "Si121": "N112 1.74, C130 1.87, C126 1.87, C122 1.87"}, "bader_charges_e": {"N112": -2.02, "Si121": 3.02}, "gap_eV": {"r²SCAN+rVV10": 5.21, "HSE06-D3(BJ)": 5.77}, "band_edges_from_the_vacuum_eV": {"r²SCAN+rVV10": {"highest_filled": -5.86, "lowest_empty": -0.64}, "HSE06-D3(BJ)": {"highest_filled": -6.53, "lowest_empty": -0.75}}, "dipole_e_Å": 1.14}, {"state": "the leaving gas", "is": "a molecule of C₂H₇N", "lengths_Å": {"H120–N135": 1.01}, "stiff_vibrations_per_cm": [1477, 3517], "bonded_neighbours_Å": {"H120": "N135 1.01", "N135": "H120 1.01, C134 1.45, C136 1.45"}, "bader_charges_e": {"H120": 0.34, "N135": -1.03}, "homo_lumo_gap_eV": {"r²SCAN+rVV10": 5.15, "HSE06-D3(BJ)": 5.61}}]}, "structures": {"about": "Positions in Å of the reacting groups and the atoms that hold them, with the vacuum along +z. The slab is periodic in its plane, so two bonded atoms may be printed a cell apart. The minima and saddles are r²SCAN+rVV10's.", "the path's start": "Si84 -0.31 5.92 12.80; N112 -0.53 5.17 14.30; H116 -1.50 5.07 14.60; H120 0.10 5.40 15.07; Si121 1.22 7.07 17.24; C122 1.23 8.52 16.07; H123 2.24 8.79 15.73; H124 0.62 8.33 15.19; H125 0.82 9.39 16.59; C126 -0.52 6.80 17.88; H127 -0.87 7.70 18.40; H128 -0.60 5.97 18.58; H129 -1.21 6.62 17.05; C130 2.36 7.41 18.68; H131 2.36 6.59 19.40; H132 2.06 8.32 19.22; H133 3.39 7.56 18.35; C134 2.76 5.70 15.37; N135 1.69 5.65 16.35; C136 1.59 4.33 16.97; H137 2.78 6.67 14.88; H138 2.59 4.96 14.59; H139 3.75 5.50 15.82; H140 0.78 4.30 17.69; H141 2.52 4.05 17.48; H142 1.39 3.58 16.20", "the saddle": "Si84 -0.29 5.88 12.85; N112 -0.46 5.23 14.38; H116 -1.40 4.84 14.50; H120 0.82 4.73 15.17; Si121 0.08 6.32 16.49; C122 0.04 7.96 15.59; H123 0.97 8.12 15.03; H124 -0.78 8.01 14.86; H125 -0.06 8.77 16.32; C126 -1.53 5.53 17.01; H127 -1.77 5.74 18.06; H128 -1.51 4.44 16.88; H129 -2.34 5.90 16.38; C130 0.85 6.85 18.16; H131 0.93 6.04 18.88; H132 0.20 7.61 18.61; H133 1.83 7.31 18.06; C134 2.68 5.66 15.52; N135 1.43 5.07 16.02; C136 1.68 4.01 17.00; H137 2.46 6.30 14.67; H138 3.35 4.87 15.20; H139 3.15 6.25 16.31; H140 0.74 3.57 17.33; H141 2.20 4.42 17.87; H142 2.30 3.24 16.53", "the path's end": "Si84 -0.29 5.93 12.80; N112 -0.52 5.28 14.35; H116 -1.49 5.01 14.49; H120 4.60 3.54 15.67; Si121 0.32 5.75 15.81; C122 0.01 7.56 16.19; H123 0.22 8.17 15.31; H124 -1.03 7.73 16.48; H125 0.65 7.91 17.01; C126 -0.38 4.70 17.18; H127 0.04 4.97 18.15; H128 -0.16 3.64 17.01; H129 -1.47 4.80 17.25; C130 2.15 5.46 15.62; H131 2.36 4.40 15.42; H132 2.67 5.74 16.54; H133 2.56 6.04 14.79; C134 5.96 5.01 15.98; N135 5.49 3.65 16.15; C136 6.43 2.68 15.62; H137 5.21 5.70 16.36; H138 6.18 5.28 14.93; H139 6.87 5.16 16.56; H140 6.03 1.67 15.74; H141 7.36 2.73 16.19; H142 6.66 2.82 14.55"}, "run_times": ["search for the step's paths with the learned potential PET-MAD and D3(BJ) (142 atoms): 5,688 s on 16 vCPUs (AMD EPYC).", "first guesses at the step's saddles with the learned potential PET-MAD and D3(BJ) (142 atoms): 379 s on 16 vCPUs (Intel Xeon).", "searches for saddles and their ends with a learned potential, and not DFT, 3 runs (142 atoms): 38 to 430 s each on one shared H100.", "turning groups about their bonds, with no energies: 2 s on 4 vCPUs (AMD EPYC).", "relaxations with a learned potential, and not DFT, 2 runs (132 to 142 atoms): 32 to 63 s each on one shared H100.", "checks of the proposed structures with the learned potential PET-MAD and D3(BJ), 2 runs (142 atoms): 82 to 362 s each on 8 vCPUs (AMD EPYC).", "r²SCAN+rVV10 relaxation in our DFT code, with the learned potential PET-MAD choosing the steps, 10 runs (120 to 142 atoms): 47 to 122 s each on 16 vCPUs (AMD EPYC, Intel Xeon).", "r²SCAN+rVV10 single point in our DFT code, with a search for lower electronic states, 13 runs (120 to 142 atoms): 55 to 164 s each on 16 vCPUs (AMD EPYC, Intel Xeon).", "r²SCAN+rVV10 relaxation of a molecule in our DFT code, with the learned potential PET-MAD choosing the steps, 3 runs (10 to 22 atoms): 21 to 37 s each on 8 vCPUs (AMD EPYC).", "r²SCAN+rVV10 single point of a molecule in our DFT code, with a search for lower electronic states, 3 runs (10 to 22 atoms): 19 to 58 s each on 8 vCPUs (AMD EPYC, Intel Xeon).", "r²SCAN+rVV10 search for saddles and their ends in our DFT code, with the learned potential PET-MAD choosing the steps (142 atoms): 1,848 s on 16 vCPUs (AMD EPYC).", "search for the lowest product with the learned potential PET-MAD and D3(BJ) (142 atoms): 829 s on 16 vCPUs (AMD EPYC).", "rev-vdW-DF2 single point of a molecule in our DFT code, with a search for lower electronic states, 2 runs (10 to 22 atoms): 15 to 30 s each on 8 vCPUs (AMD EPYC).", "RPBE single point of a molecule in our DFT code, with a search for lower electronic states, 2 runs (10 to 22 atoms): 8 to 18 s each on 8 vCPUs (AMD EPYC).", "HSE06-D3(BJ) single point of a molecule in our DFT code, with a search for lower electronic states (22 atoms): 15 s on one H200.", "ωB97M-V single point of a molecule in our DFT code, with a search for lower electronic states (22 atoms): 19 s on one H200.", "HSE06-D3(BJ) single point of a molecule in our DFT code, with a search for lower electronic states (10 atoms): 19 s on 8 vCPUs (AMD EPYC).", "ωB97M-V single point of a molecule in our DFT code, with a search for lower electronic states (10 atoms): 45 s on 8 vCPUs (AMD EPYC).", "rev-vdW-DF2 single point in our DFT code, with a search for lower electronic states (120 atoms): 54 s on 16 vCPUs (Intel Xeon).", "RPBE single point in our DFT code, with a search for lower electronic states (120 atoms): 48 s on 16 vCPUs (AMD EPYC).", "HSE06-D3(BJ) single point in our DFT code, with a search for lower electronic states (120 atoms): 15 s on one H200.", "ωB97M-V single point in our DFT code, with a search for lower electronic states (120 atoms): 26 s on one H100.", "rev-vdW-DF2 single points on 4 structures in our DFT code, with a search for lower electronic states (142 atoms): 242 s on 16 vCPUs (AMD EPYC).", "RPBE single points on 4 structures in our DFT code, with a search for lower electronic states (142 atoms): 151 s on 16 vCPUs (AMD EPYC).", "HSE06-D3(BJ) single points on 4 structures in our DFT code, with a search for lower electronic states (142 atoms): 83 s on one H200.", "ωB97M-V single points on 4 structures in our DFT code, with a search for lower electronic states (142 atoms): 97 s on one H200.", "r²SCAN+rVV10 force constants by finite differences in our DFT code, 5 runs (120 to 142 atoms): 283 to 875 s each on 16 vCPUs (AMD EPYC).", "r²SCAN+rVV10 force constants by finite differences in our DFT code, 2 runs (10 to 22 atoms): 69 to 278 s each on 8 vCPUs (AMD EPYC).", "single points of a molecule or a capped cluster in HSE06-D3(BJ), ωB97M-V, r²SCAN+rVV10, in a triple-zeta basis, in our DFT code, 7 runs (7 to 29 atoms): 3 to 35 s each on 8 vCPUs (AMD EPYC, Intel Xeon).", "CCSD(T) of a molecule or a capped cluster in a triple-zeta basis, with MP2 in a quadruple-zeta one, in our DFT code, 2 runs (7 to 10 atoms): 10 to 11 s each on 8 vCPUs (AMD EPYC).", "CCSD(T) of a molecule or a capped cluster in a triple-zeta basis, with MP2 in a quadruple-zeta one, in our DFT code, 5 runs (19 to 29 atoms): 51 to 371 s each on 16 vCPUs (AMD EPYC)."]}